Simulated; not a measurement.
{"material": "amorphous SiO₂/largely crystalline HfO₂ with an oxide layer of 75% Nb and 25% Ta", "family": "dipole layers between amorphous silica and largely crystalline hafnia", "design": {"dopant": "Ta", "codopant": "Nb", "share": 75}, "added_cations_1e14_per_cm2": {"Nb": 5.44, "Ta": 1.81}, "method": "Learned potentials made this structure. NEP89 quenched the two films, and PET-MAD relaxed them, and then, with every mass set to 25 u, melted the middle of the stack at 5000 K, held it at 3200 K for 4.5 ps, cooled it to 1400 K in 9 ps and then to 100 K, and relaxed it. r²SCAN at 500 eV (PAW, Γ point, dipole correction) then relaxed it for up to 12 steps, towards 0.12 eV/Å. Atoms tagged 0 stayed where the potentials put them, and those tagged 2 moved as one body. The undoped stacks' and crystalline oxides' values were calculated beforehand in the DFT code, with the same PAW files. A threshold shift is the vacuum step of a blank, which is the same stack with a layer of HfO₂, less this stack's.", "check_against_measurements": "This method missed its check: for six elements, differences between mean shifts were 0.32 V off, where 0.25 was allowed and predicting no change gives 0.44. That supports a large change's direction, and not its size. The other quantities are unchecked. No measured shift was compared for Nb.", "limits": "There is no silicon channel, gate metal or fixed charge, and the layer was put at the interface by hand. The potentials have no explicit long-range electrostatics. PET-MAD's energies favour large dipoles more than r²SCAN's do, so it probably exaggerates differences between layers. The slab's free faces can set its gap. The melt's height is fixed by an assumed volume for each oxide, which the added thickness mostly repeats.", "note": "This is one small glass. Its step scatters from glass to glass by 0.6 to 1.2 V, depending on the layer, so only the mean of many is a prediction. A state's shares are as the DFT code divides it among the atoms, and another division would give other shares.", "zero_of_the_shifts": "The blank only adds HfO₂ to HfO₂, which should shift nothing, yet its vacuum step lies 0.26 ± 0.05 V from that of the stack with no layer, for an unknown cause. So the zero of these shifts is unsure by about that much, and those from the blank were mostly more negative than the measured ones.", "threshold_shift_of_all_cells_V": {"mean": -0.292, "standard_error": 0.065, "cells": 128, "mean_from_the_stack_with_no_layer": -0.027}, "r2SCAN": {"vacuum_step_hafnia_less_silica_eV": -1.084, "slab_gap_eV": 3.408, "highest_filled_state_shares": {"O": 0.95, "Si": 0.0, "Hf": 0.05, "Nb": 0.0, "Ta": 0.0}, "lowest_empty_state_shares": {"O": 0.31, "Si": 0.0, "Hf": 0.04, "Nb": 0.58, "Ta": 0.07}, "threshold_shift_V": 0.108, "largest_force_left_eV_per_angstrom": 0.112, "dopants": {"Nb": {"effective_coordination_number": 4.07, "oxygen_bond_angstrom": 1.881, "share_of_its_oxygens_on_Si": 0.29, "share_of_its_oxygens_on_Hf": 0.42}, "Ta": {"effective_coordination_number": 5.23, "oxygen_bond_angstrom": 1.971, "share_of_its_oxygens_on_Si": 0.0, "share_of_its_oxygens_on_Hf": 0.82}}, "Si_O_Si_bridges": 44, "oxygens_on_one_Si": 8, "O_O_bonds": 0}, "structure_from_the_learned_potentials": {"cell_angstrom": [10.5, 10.5, 30.0], "elements": "O O O O O O Si O Si Si Si O O O O O Si Si Si O O O O O O Si Si Si O O O Si O O O O Si O O O O Si O O O O Si Si O O Si Si O O Si O O O O O Si Si Si Si O O O Si O O O Si O O Hf O O Hf O Hf O O O Hf O Hf O O O O Hf O Hf Hf Hf Hf O O O O O O Hf O O O Hf O Hf O O O O Hf O O Hf Hf O O O Hf O O Hf O Hf O O O Hf Hf O O O Hf Hf O O O O Hf O O O O Nb O Ta O Nb O O O Nb O O O O O O Nb Ta O O O O O Nb Nb O O", "tags": "1011100110110100010100100110001000010111100100001000111100111110010101012111221222212211122121112112112221111211222212122112211221112212211122211111111111111111111111111111", "positions_angstrom": [[8.199, 2.706, 9.876], [5.072, 6.774, 6.614], [5.669, 6.096, 10.012], [9.873, 3.314, 11.775], [2.618, 7.406, 11.981], [7.881, 7.636, 6.277], [1.552, 8.604, 6.619], [4.784, 8.337, 10.575], [4.424, 5.089, 9.824], [4.148, 9.952, 6.452], [7.236, 0.898, 11.604], [3.17, 5.187, 10.836], [2.979, 3.093, 6.521], [5.53, 4.601, 12.983], [3.766, 5.393, 8.344], [9.77, 1.144, 8.708], [4.413, 2.364, 6.753], [4.082, 8.063, 12.038], [8.202, 1.289, 9.112], [5.178, 3.752, 10.413], [1.189, 4.68, 8.103], [5.832, 3.13, 6.445], [0.842, 0.5, 12.85], [2.469, 7.542, 7.484], [9.342, 5.638, 5.556], [1.948, 6.15, 11.262], [4.394, 0.344, 12.0], [9.357, 4.074, 6.002], [6.7, 7.83, 8.468], [0.802, 9.751, 7.483], [1.146, 6.609, 9.939], [0.252, 5.694, 8.964], [4.373, 0.968, 5.904], [9.897, 6.681, 7.964], [2.63, 5.498, 6.021], [7.286, 8.006, 11.136], [3.447, 0.871, 8.906], [8.379, 6.639, 13.344], [0.395, 10.168, 10.31], [6.686, 2.357, 12.032], [0.928, 5.431, 12.262], [7.42, 2.819, 6.724], [1.883, 1.278, 8.722], [7.576, 4.674, 11.374], [0.444, 3.66, 5.914], [4.423, 2.023, 8.341], [1.805, 4.212, 6.646], [0.62, 0.262, 8.722], [8.778, 0.619, 12.049], [3.784, 10.035, 8.044], [9.432, 7.019, 6.423], [6.34, 7.835, 6.891], [3.724, 9.515, 12.615], [9.653, 4.942, 9.815], [6.169, 7.628, 10.019], [10.392, 8.772, 15.505], [8.34, 2.939, 5.316], [7.462, 1.465, 7.658], [5.109, 7.218, 12.993], [3.875, 0.672, 10.486], [6.201, 3.871, 11.699], [8.833, 3.921, 10.703], [5.249, 5.877, 13.953], [3.541, 6.37, 7.069], [8.438, 3.956, 7.4], [7.29, 0.361, 10.037], [2.795, 9.296, 5.746], [0.41, 4.008, 12.795], [5.598, 9.187, 6.326], [6.003, 0.007, 12.184], [0.24, 7.899, 5.88], [10.264, 10.323, 11.848], [7.796, 3.01, 22.665], [8.913, 4.618, 20.816], [2.42, 6.598, 20.488], [6.421, 8.341, 20.664], [7.795, 10.011, 22.666], [3.957, 1.256, 23.163], [3.84, 5.67, 14.767], [1.292, 6.505, 24.258], [7.839, 1.258, 24.623], [10.324, 6.507, 22.864], [10.323, 3.007, 22.866], [4.816, 1.246, 19.178], [2.586, 4.756, 24.634], [1.292, 3.005, 24.258], [3.576, 6.71, 18.749], [0.999, 8.962, 18.201], [2.242, 4.874, 17.091], [7.839, 4.757, 24.621], [6.546, 3.004, 24.252], [3.76, 8.214, 20.912], [9.209, 4.756, 23.15], [9.75, 4.694, 18.942], [4.908, 4.775, 19.297], [7.607, 10.054, 20.517], [0.146, 1.255, 24.678], [8.769, 6.595, 19.003], [6.056, 3.056, 18.985], [5.4, 1.254, 24.684], [0.54, 3.123, 19.305], [1.193, 8.287, 20.757], [1.292, 10.004, 24.258], [0.145, 4.756, 24.68], [2.546, 6.509, 22.677], [9.201, 10.025, 19.206], [6.983, 6.399, 16.985], [10.095, 4.248, 14.171], [1.802, 2.88, 17.502], [10.322, 10.005, 22.867], [3.698, 9.979, 18.879], [3.787, 1.028, 20.96], [5.07, 10.005, 22.871], [6.546, 6.504, 24.252], [2.586, 1.259, 24.635], [5.399, 8.254, 24.683], [5.05, 8.38, 19.1], [9.209, 1.256, 23.151], [7.832, 4.534, 17.625], [2.544, 3.01, 22.675], [7.797, 6.509, 22.665], [7.484, 6.547, 20.6], [3.483, 2.765, 18.596], [2.587, 8.258, 24.632], [3.958, 8.255, 23.161], [6.361, 4.764, 20.788], [10.202, 8.083, 19.418], [5.399, 4.755, 24.683], [7.838, 8.257, 24.62], [0.966, 0.671, 20.451], [2.514, 9.974, 20.584], [7.448, 2.948, 20.621], [0.145, 8.254, 24.68], [5.07, 3.005, 22.871], [2.555, 7.695, 16.223], [6.546, 10.004, 24.253], [9.21, 8.255, 23.15], [8.114, 8.303, 17.184], [8.915, 1.343, 21.029], [6.373, 1.214, 20.66], [5.07, 6.504, 22.869], [3.957, 4.755, 23.162], [2.544, 10.011, 22.676], [3.635, 4.993, 20.845], [8.821, 6.186, 15.988], [6.14, 6.507, 19.009], [9.094, 4.436, 15.714], [3.854, 1.46, 13.067], [7.167, 2.417, 17.248], [7.982, 0.71, 16.817], [3.456, 6.074, 16.594], [6.317, 10.035, 18.768], [6.35, 6.139, 15.097], [10.351, 3.951, 17.013], [1.339, 9.179, 16.331], [2.188, 2.437, 15.586], [5.56, 1.519, 17.097], [5.089, 5.208, 17.224], [0.71, 6.08, 19.448], [2.213, 10.431, 15.185], [7.665, 3.123, 15.547], [8.04, 8.238, 12.93], [10.209, 1.275, 19.271], [1.625, 3.028, 13.065], [5.57, 8.191, 17.016], [8.909, 8.215, 21.042], [7.292, 9.151, 14.651], [0.677, 1.119, 17.649], [7.049, 9.535, 16.506], [2.186, 1.43, 13.978], [9.771, 8.855, 12.403], [8.535, 2.472, 18.837]]}, "structure_after_r2SCAN": {"cell_angstrom": [10.5, 10.5, 30.0], "elements": "O O O O O O Si O Si Si Si O O O O O Si Si Si O O O O O O Si Si Si O O O Si O O O O Si O O O O Si O O O O Si Si O O Si Si O O Si O O O O O Si Si Si Si O O O Si O O O Si O O Hf O O Hf O Hf O O O Hf O Hf O O O O Hf O Hf Hf Hf Hf O O O O O O Hf O O O Hf O Hf O O O O Hf O O Hf Hf O O O Hf O O Hf O Hf O O O Hf Hf O O O Hf Hf O O O O Hf O O O O Nb O Ta O Nb O O O Nb O O O O O O Nb Ta O O O O O Nb Nb O O", "tags": "1011100110110100010100100110001000010111100100001000111100111110010101012111221222212211122121112112112221111211222212122112211221112212211122211111111111111111111111111111", "positions_angstrom": [[8.13, 2.725, 9.796], [5.072, 6.774, 6.614], [5.771, 5.965, 9.937], [9.991, 3.114, 11.517], [2.619, 7.264, 11.996], [7.881, 7.636, 6.277], [1.552, 8.604, 6.619], [4.768, 8.178, 10.515], [4.496, 4.995, 9.763], [4.148, 9.952, 6.452], [7.273, 0.7, 11.578], [3.271, 5.096, 10.805], [2.979, 3.093, 6.521], [5.39, 4.34, 12.777], [3.766, 5.393, 8.344], [9.77, 1.144, 8.708], [4.413, 2.364, 6.753], [4.085, 7.908, 11.987], [8.202, 1.289, 9.112], [5.264, 3.624, 10.244], [1.189, 4.68, 8.103], [5.832, 3.13, 6.445], [0.856, 0.228, 12.774], [2.469, 7.542, 7.484], [9.342, 5.638, 5.556], [2.005, 6.0, 11.242], [4.454, 0.199, 11.945], [9.357, 4.074, 6.002], [6.7, 7.83, 8.468], [0.802, 9.751, 7.483], [1.188, 6.535, 9.956], [0.252, 5.694, 8.964], [4.373, 0.968, 5.904], [9.897, 6.681, 7.964], [2.63, 5.498, 6.021], [7.318, 7.867, 11.068], [3.447, 0.871, 8.906], [8.475, 6.426, 13.252], [0.392, 10.067, 10.237], [6.696, 2.158, 11.947], [1.027, 5.18, 12.2], [7.42, 2.819, 6.724], [1.883, 1.278, 8.722], [7.62, 4.504, 11.456], [0.444, 3.66, 5.914], [4.423, 2.023, 8.341], [1.805, 4.212, 6.646], [0.62, 0.262, 8.722], [8.793, 0.383, 12.058], [3.784, 10.035, 8.044], [9.432, 7.019, 6.423], [6.34, 7.835, 6.891], [3.75, 9.374, 12.546], [9.606, 4.981, 9.803], [6.179, 7.518, 9.983], [10.352, 8.75, 15.564], [8.34, 2.939, 5.316], [7.462, 1.465, 7.658], [5.131, 7.013, 12.867], [3.894, 0.602, 10.465], [6.225, 3.668, 11.578], [8.862, 3.865, 10.646], [5.167, 5.611, 13.744], [3.541, 6.37, 7.069], [8.438, 3.956, 7.4], [7.364, 0.27, 9.993], [2.795, 9.296, 5.746], [0.522, 3.709, 12.614], [5.598, 9.187, 6.326], [6.038, -0.205, 12.093], [0.24, 7.899, 5.88], [10.27, 10.101, 11.77], [7.521, 2.392, 22.199], [8.645, 4.06, 20.378], [2.148, 6.008, 20.068], [6.166, 7.769, 20.255], [7.52, 9.393, 22.2], [3.682, 0.638, 22.696], [3.719, 5.485, 14.475], [1.017, 5.887, 23.792], [7.565, 0.64, 24.156], [10.049, 5.889, 22.398], [10.048, 2.389, 22.4], [4.609, 0.645, 18.796], [2.312, 4.138, 24.168], [1.017, 2.387, 23.792], [3.317, 6.214, 18.353], [1.03, 8.575, 18.227], [1.97, 4.459, 16.746], [7.564, 4.139, 24.155], [6.272, 2.386, 23.786], [3.465, 7.647, 20.454], [8.934, 4.138, 22.684], [9.455, 4.134, 18.494], [4.633, 4.119, 18.812], [7.389, 9.466, 20.085], [-0.129, 0.637, 24.212], [8.469, 6.028, 18.561], [5.872, 2.425, 18.479], [5.125, 0.636, 24.217], [0.319, 2.602, 18.925], [0.868, 7.635, 20.493], [1.018, 9.386, 23.792], [-0.13, 4.138, 24.214], [2.271, 5.891, 22.21], [9.042, 9.466, 18.811], [6.851, 5.969, 16.727], [10.099, 3.882, 13.934], [1.609, 2.479, 17.228], [10.047, 9.387, 22.401], [3.497, 9.427, 18.376], [3.51, 0.378, 20.463], [4.795, 9.387, 22.404], [6.271, 5.886, 23.785], [2.312, 0.641, 24.169], [5.124, 7.636, 24.217], [4.797, 7.805, 18.708], [8.935, 0.638, 22.684], [7.591, 3.987, 17.208], [2.27, 2.392, 22.209], [7.522, 5.891, 22.199], [7.202, 5.94, 20.168], [3.364, 2.321, 18.218], [2.312, 7.64, 24.166], [3.684, 7.637, 22.695], [6.084, 4.132, 20.31], [9.986, 7.508, 19.036], [5.124, 4.137, 24.217], [7.564, 7.639, 24.154], [0.716, 0.196, 20.166], [2.17, 9.335, 20.048], [7.205, 2.368, 20.166], [-0.13, 7.636, 24.214], [4.795, 2.387, 22.404], [2.341, 7.389, 16.069], [6.272, 9.386, 23.786], [8.935, 7.637, 22.684], [7.887, 7.883, 16.905], [8.667, 0.755, 20.564], [6.126, 0.643, 20.263], [4.796, 5.886, 22.403], [3.682, 4.137, 22.696], [2.27, 9.393, 22.21], [3.358, 4.405, 20.363], [8.792, 5.706, 15.853], [5.86, 5.937, 18.63], [8.901, 3.989, 15.344], [3.98, 1.285, 13.054], [7.023, 1.86, 16.806], [7.974, 0.216, 16.568], [3.186, 5.713, 16.296], [6.111, 9.49, 18.403], [6.347, 5.683, 14.83], [10.095, 3.324, 16.621], [1.359, 9.054, 16.313], [1.992, 2.131, 15.333], [5.508, 0.774, 16.587], [4.809, 4.734, 16.826], [0.44, 5.54, 18.986], [2.323, 10.132, 15.061], [7.522, 2.591, 15.126], [8.117, 8.017, 12.822], [10.024, 0.722, 18.908], [1.732, 2.712, 12.807], [5.378, 7.676, 16.666], [8.642, 7.617, 20.573], [7.182, 8.85, 14.416], [0.699, 0.549, 17.347], [6.827, 9.159, 16.254], [2.234, 1.106, 13.812], [9.851, 8.607, 12.26], [8.383, 1.99, 18.436]]}, "run_times": ["melt and quench of 2 cells with the learned potential PET-MAD, 64 runs (172 atoms): 2,526 to 6,703 s each on 4 vCPUs (AMD EPYC, Intel Xeon).", "r²SCAN relaxation, 128 runs (172 atoms): 105 to 1,336 s each on 16 vCPUs (AMD EPYC, Intel Xeon).", "HSE06 single point, 4 runs (172 atoms): 536 to 884 s each on 16 vCPUs (AMD EPYC)."]}